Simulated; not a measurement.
{"formula": "Cs2TcI4Br2", "space_group": "C2/m", "property": "relaxed structure and formation energy", "method": {"name": "r²SCAN+rVV10", "program": "dft"}, "notes": ["The values with spin–orbit coupling rest on a further run, with no atom moved and the spins started along c. All the others leave it out.", "The hull is built from a list of measured and predicted phases of these elements, in the same method. Most of those were relaxed by a learned potential and then loosely by DFT, which in a few left the potential's cell as it was.", "In our tests the cohesive energies of 22 transition metals missed by 0.4 eV per atom on average, and a compound carries its elements' errors in proportion.", "The density takes Tc's mass number as 98.", "The formation energy is relative to bcc Cs, hcp Tc, solid I₂ and solid Br₂.", "Our list of phases has no other structure of this formula, so none was compared.", "Technetium has no stable isotope, so this crystal is radioactive.", "Its gap is called direct or indirect in the zone of the magnetic cell, which is twice as large as the crystal's primitive cell and folds its bands.", "Without a U, the gap in r²SCAN+rVV10 of a compound with moments on an open d shell can be several times too narrow.", "r²SCAN+rVV10 can choose the wrong magnetic order, or give one to a crystal that really has none."], "values": {"formation_energy_eV_per_atom": -1.083, "energy_above_hull_meV_per_atom": 39, "cohesive_energy_eV_per_atom": 2.97, "band_gap_eV": 1.2, "gap_is_direct": false, "least_direct_gap_eV": 1.23, "density_g_per_cm3": 4.89, "volume_Å3_per_atom": 38.91, "magnetic_order": "antiferromagnetic", "kind_of_order_is_decided_in_this_method": true, "net_moment_μB_per_formula_unit": 0.0, "formation_energy_with_spin_orbit_eV_per_atom": -1.075, "band_gap_with_spin_orbit_eV": 1.12, "dimensions_of_bonding": 3, "is_polar": false, "nearest_neighbours_Å": {"Tc–Br": 2.51, "Tc–I": 2.75, "Cs–Br": 3.65}, "neighbours": {"Cs": "3 Br (1 at 3.65 and 2 at 3.93 Å) and 8 I at 3.90 to 4.02 Å", "Tc": "2 Br at 2.51 Å and 4 I at 2.75 Å [TcBr₂I₄ octahedron]", "I": "1 Tc at 2.75 Å and 4 Cs at 3.90 to 4.02 Å", "Br": "1 Tc at 2.51 Å and 3 Cs (1 at 3.65 and 2 at 3.93 Å)"}, "lowest_mixture_of_other_formulas": [{"formula": "Cs2TcI6", "space_group": "Fm-3m", "share_of_atoms": 0.667, "formation_energy_eV_per_atom": -1.001, "structure_is_from": "the Materials Project"}, {"formula": "Cs2TcBr6", "space_group": "Fm-3m", "share_of_atoms": 0.333, "formation_energy_eV_per_atom": -1.366, "structure_is_by_analogy": true}], "energy_above_that_mixture_meV_per_atom": 39}, "structure": {"cell": {"a": 13.645, "b": 7.841, "c": 6.792, "beta": 105.46}, "sites": [["Cs", "4i", 0.356, 0, 0.2193], ["Tc", "2a", 0, 0, 0], ["I", "8j", 0.111, 0.2457, 0.2531], ["Br", "4i", 0.1275, 0, 0.7926]], "relaxed_in": "r²SCAN+rVV10", "before_relaxation": {"source": "a calculated one from the Alexandria database", "space_group": "C2/m", "cell": {"a": 14.129, "b": 8.011, "c": 7.23, "beta": 103.11}, "sites": [["Cs", "4i", 0.3499, 0, 0.2107], ["Tc", "2a", 0, 0, 0], ["I", "8j", 0.1011, 0.2426, 0.2375], ["Br", "4i", 0.1304, 0, 0.8106]]}}, "notes_on_the_results": {"notes": ["DFT reaches this structure both by itself and after a learned potential has taken the relaxation's first steps. No distortion of lower symmetry was looked for, except any that an order of spins or orbitals brings, so the crystal may be unstable against one."], "on_the_method": {"known_error": "On compounds with a large volume per atom in our tests, it missed measured formation enthalpies by 0.06 eV per atom and volumes by 1.7% on average. Its competing phases and elements may have used any of our builds. Put on one zero, their energies agreed within 0.13 meV per atom in nine of ten, but about one magnetic run in fifty ended in another state."}}, "run_times": {"relaxation_and_ground_state": ["The learned potential PET-MAD, first guess at the structure, which DFT may not use (9 atoms): 20 s on 4 vCPUs (Intel Xeon).", "r²SCAN+rVV10 single point, 12 runs: from 8 s (9 atoms, 30 k-points, spin-polarised) to 21 s (18 atoms, 12 k-points, spin-polarised, light settings) on 4 vCPUs, summing to 2.7 min.", "r²SCAN+rVV10 single point, 7 runs (18 atoms, spin-polarised, light settings): from 7 s (15 k-points) to 18 s (18 k-points) on 16 vCPUs (Intel Xeon), summing to 88 s.", "r²SCAN+rVV10 relaxation, 7 runs (spin-polarised): from 10 s (9 atoms, 24 k-points, 2 steps) to 2.7 min (18 atoms, 72 k-points, 4 steps) on 16 vCPUs (Intel Xeon), summing to 4.5 min.", "r²SCAN+rVV10 single point with band energies, 4 runs (18 atoms, spin-polarised): from 21 s (12 k-points, bands at 12 k-points) to 2.1 min (72 k-points, bands at 65 k-points) on 16 vCPUs, summing to 4.5 min.", "r²SCAN+rVV10+SOC single point with band energies (18 atoms, 12 k-points, bands at 12 k-points): 70 s on 16 vCPUs (Intel Xeon).", "Together these used 3.3 vCPU-hours."]}}